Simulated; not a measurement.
{"formula": "BaYAl", "space_group": "Cmcm", "property": "magnetic ground state among collinear orders", "method": {"name": "r²SCAN+rVV10", "program": "dft", "known_error": "On metals with no moment on V to Ni or in an f shell in our tests, it told rightly whether a magnet has a net moment or is an antiferromagnet in 4 of 7, gave moments to 7 of 18 that have no magnetic order, and made weak magnets' moments several times too large. Its competing phases and elements may have used any of our builds. Put on one zero, their energies agreed within 0.13 meV per atom in nine of ten, but about one magnetic run in fifty ended in another state."}, "notes": ["The moments are spins alone, and a site's is that within a sphere whose radius is about 0.4 of its atom's shortest bond."], "caution": "Some of these results are doubtful; see the notes after them.", "values": {"magnetic_order": "antiferromagnetic", "kind_of_order_is_decided_in_this_method": true, "net_moment_μB_per_formula_unit": 0.0, "site_moments_μB": {"Ba": [0.05, -0.05]}, "list_of_orders": [{"order": "the ground state's order (spins opposed in half of the Y–Y pairs at 3.59 Å and half at 9.90 Å)", "energy_meV_per_magnetic_atom": -10.8}, {"order": "parallel spins", "energy_meV_per_magnetic_atom": 0}, {"order": "spins opposed in none of the Y–Y pairs at 3.59 Å and all at 9.90 Å (0.2 μB on Y)", "energy_meV_per_magnetic_atom": 9.8}, {"order": "no moments", "energy_meV_per_magnetic_atom": 66}]}, "structure": {"cell": {"a": 4.396, "b": 24.486, "c": 4.193}, "sites": [["Ba", "4c", 0, 0.1791, 0.25], ["Y", "4c", 0, 0.4402, 0.25], ["Al", "4c", 0, 0.034, 0.25]], "relaxed_in": "r²SCAN+rVV10", "starting_structure": "a calculated one from the Alexandria database"}, "ground_state": {"method": "r²SCAN+rVV10", "program": "dft", "energy_above_hull_meV_per_atom": 95}, "notes_on_the_results": {"notes": ["By their coarse meshes of k-points, the list's energies can be several meV off.", "Spins are opposed in all of the Ba–Ba pairs at 4.19 Å and in none at 4.40 Å. The spins form (001) layers 2.1 Å apart, two up and two down. Only some starts reach its moments, and DFT often gives such a metal moments that the real one lacks, so this one's may not be real.", "This is the lowest state found from ten collinear starts. The list's distances and energies, per Ba, are from rougher runs with fewer k-points, on the structure relaxed from parallel spins. With the two compared states relaxed and with the full k-points, this state lies 16.0 meV per Ba below the state without moments.", "In its magnetic order, a distortion strains the crystal by up to 0.9% and shifts atoms by up to 0.05 Å, which is averaged out in the structure that is given."]}}